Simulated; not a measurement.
{"series": "Exchange of X in IrX3 with SiH4, giving the hydride and SiH3–X, in the gas", "what_changes": "the ligand X", "about": "These values are gathered from the members' own records, and the series may have further members that aren't given here. A pair of members is compared in the methods that have both. The methods disagree on it if two put it in opposite orders, each by more than any stated margin, and it's otherwise too close to tell if one is within that margin. Signs are counted likewise. A percentage is null where the mean size is within the margin. Agreement between methods doesn't show that they're right.", "quantities": [{"quantity": "the reaction's enthalpy at 298 K, in kJ/mol", "methods_and_checks": ["Single points, in Gaussian bases, on PBE0-D3(BJ) structures, with shared vibrational and spin–orbit terms. CCSD(T) is in a triple-zeta basis, with MP2's correction to quadruple zeta. A member may never have been made. The check that follows covers only the members that are marked as within it. On 30 measured exchange enthalpies (nearly all the mean, per ligand, of replacing all of a centre's halides, methyls or hydrides with HF or water), ωB97M-V is off by a mean of 5 kJ/mol (11%), and passes the marks that were set beforehand."], "members": [{"member": "IrF3 (X = F)", "note": "The DFT code warned of IrF3 in CCSD(T) (reference not lowest), so that method's value is less sure. The DFT code warned of IrHF2 in CCSD(T) (reference not lowest), so that method's value is less sure.", "ωB97M-V": -215.4, "PBE0-D3(BJ)": -211.5, "r²SCAN-D4": -206.8, "ωB97M(2)": -215.0, "CCSD(T)": -232.2}, {"member": "IrCl3 (X = Cl)", "note": "The DFT code warned of IrCl3 in CCSD(T) (reference not lowest), so that method's value is less sure. The DFT code warned of IrHCl2 in CCSD(T) (reference not lowest), so that method's value is less sure.", "ωB97M-V": -105.6, "PBE0-D3(BJ)": -98.2, "r²SCAN-D4": -93.4, "ωB97M(2)": -99.5, "CCSD(T)": -107.3}, {"member": "IrBr3 (X = Br)", "note": "In ωB97M-V the singlet of IrBr3 is only 19 kJ/mol higher, which is too little to be sure of its spin. The DFT code warned of IrBr3 in CCSD(T) (reference not lowest), so that method's value is less sure. The DFT code warned of IrHBr2 in CCSD(T) (reference not lowest), so that method's value is less sure.", "ωB97M-V": -80.5, "PBE0-D3(BJ)": -73.2, "r²SCAN-D4": -68.6, "ωB97M(2)": -70.0, "CCSD(T)": -78.9}, {"member": "IrI3 (X = I)", "note": "The methods disagree on the spin of IrI3: the singlet is lower in ωB97M(2). Every value is for the triplet. The DFT code warned of IrI3 in CCSD(T) (reference not lowest), so that method's value is less sure. The DFT code warned of IrHI2 in CCSD(T) (reference not lowest), so that method's value is less sure.", "ωB97M-V": -44.4, "PBE0-D3(BJ)": -37.4, "r²SCAN-D4": -32.4, "ωB97M(2)": -27.6, "CCSD(T)": -36.0}], "agreement": {"margin": 4.0, "all methods": {"on_each_member's_sign": {"agree": 4, "disagree": 0}, "on_each_pair's_order": {"agree": 6, "disagree": 0}}, "PBE0-D3(BJ) against ωB97M-V": {"on_each_member's_sign": {"agree": 4, "disagree": 0}, "on_each_pair's_order": {"agree": 6, "disagree": 0}, "mean_difference": 6.4, "mean_absolute_difference_as_percent_of_the_mean_size": 5.7, "mean_absolute_difference_in_changes_between_members_as_percent_of_their_mean_size": 2.0}, "r²SCAN-D4 against ωB97M-V": {"on_each_member's_sign": {"agree": 4, "disagree": 0}, "on_each_pair's_order": {"agree": 6, "disagree": 0}, "mean_difference": 11.2, "mean_absolute_difference_as_percent_of_the_mean_size": 10.0, "mean_absolute_difference_in_changes_between_members_as_percent_of_their_mean_size": 2.0}, "ωB97M(2) against ωB97M-V": {"on_each_member's_sign": {"agree": 4, "disagree": 0}, "on_each_pair's_order": {"agree": 6, "disagree": 0}, "mean_difference": 8.45, "mean_absolute_difference_as_percent_of_the_mean_size": 7.6, "mean_absolute_difference_in_changes_between_members_as_percent_of_their_mean_size": 10.0}, "CCSD(T) against ωB97M-V": {"on_each_member's_sign": {"agree": 4, "disagree": 0}, "on_each_pair's_order": {"agree": 6, "disagree": 0}, "mean_difference": -2.12, "mean_absolute_difference_as_percent_of_the_mean_size": 6.4, "mean_absolute_difference_in_changes_between_members_as_percent_of_their_mean_size": 14.7}}}]}